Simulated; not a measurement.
{"formula": "Sr4Si2O7F2", "space_group": "P2_1/c", "property": "refractive index and optical absorption", "method": {"name": "r²SCAN by independent particles, moved to HSE06's gap, without excitons, local fields, phonons or spin–orbit coupling", "program": "dft", "known_error": "In our tests on 54 crystals with direct gaps over 1.2 eV, it missed the refractive index measured below the gap by 3% on average, while Abbe numbers were about a quarter too high, and absorption near the edge was often only half the measured."}, "notes": ["The onsets share the error of HSE06's gap. In our tests on 19 crystals other than halides to which it gave over 6 eV, HSE06 missed the measured gap, mostly an edge of absorption, by 0.65 eV on average, and was usually too narrow.", "The remaining notes are on the crystal's structure and ground state.", "The gap in r²SCAN is typically 20 to 30% too narrow, by our tests."], "structure": {"cell": {"a": 7.951, "b": 11.092, "c": 11.314, "beta": 110.26}, "sites": [["Sr", "4e", 0.0297, 0.0885, 0.3051], ["Sr", "4e", 0.1692, 0.6363, 0.5795], ["Sr", "4e", 0.3371, 0.1361, 0.9192], ["Sr", "4e", 0.4669, 0.5767, 0.181], ["Si", "4e", 0.1474, 0.199, 0.6288], ["Si", "4e", 0.2654, 0.7, 0.8668], ["O", "4e", 0.06, 0.7268, 0.8708], ["O", "4e", 0.132, 0.2329, 0.4859], ["O", "4e", 0.1999, 0.06, 0.6691], ["O", "4e", 0.2684, 0.2115, 0.2389], ["O", "4e", 0.2793, 0.5609, 0.8276], ["O", "4e", 0.2721, 0.7111, 0.2543], ["O", "4e", 0.3954, 0.7343, 0.0076], ["F", "4e", 0.0746, 0.0061, 0.9013], ["F", "4e", 0.4265, 0.503, 0.6034]], "relaxed_in": "r²SCAN", "starting_structure": "a guess, made by putting other elements into another crystal's structure, and relaxing or resizing it with learned potentials"}, "values": {"refractive_index_at_long_wavelengths": 1.6, "electronic_permittivity": 2.55, "refractive_index_at_589_nm": 1.61, "birefringence_at_long_wavelengths": 0.007, "birefringence_at_589_nm": 0.008, "abbe_number": 67, "onset_of_direct_absorption_at_1_per_μm_eV": 6.73, "onset_above_band_gap_eV": 0.64, "onset_of_direct_absorption_at_10_per_μm_eV": 7.55, "direct_absorption_at_589_nm_per_μm": 0, "efficiency_of_an_ideal_solar_cell_0.5_μm_thick_by_direct_absorption_percent": 0.0}, "ground_state": {"method": "r²SCAN", "program": "dft", "energy_above_hull_meV_per_atom": 0, "magnetic_order": "none"}, "notes_on_the_results": {"notes": ["Every transition is moved up by 1.08 eV, which makes the least direct gap 6.13 eV, as in HSE06. The band gap in HSE06 is 6.08 eV, and without phonons nothing is absorbed between the two.", "The transition across r²SCAN's least direct gap, at Γ, is weak: its Kane energy 2|p|²/m is 0.10 eV, as a mean over polarisations. That is summed over the 3 transitions within about 0.03 eV of the lowest. The first transition at that point whose mean Kane energy is 1 eV or more lies 0.94 eV higher.", "Direct absorption that is under 1 per μm, but can still matter in a thick piece, begins at the least direct gap of 6.13 eV.", "Some polarisation reaches 1 per μm at 6.50 eV, and at 6.79 eV all of them do, a spread of 0.30 eV. The first polarisation lies along b and the last at 10° from a, 90° apart.", "Up to 13 eV, the mean ε₂, smoothed by 0.1 eV, has a peak of 2.8 at 11.9 eV."]}, "run_times": {"this_property": ["HSE06 single point with band energies (60 atoms, 6 k-points, bands at 6 k-points): 51 s on 32 vCPUs (AMD EPYC).", "r²SCAN single point with independent-particle optics (60 atoms, 20 k-points, 10-point k-mesh for the optics, 480 bands, k·p interpolation between the k-points): 64 s on 16 vCPUs (AMD EPYC).", "r²SCAN single point with independent-particle optics (60 atoms, 20 k-points, 1 k-point for the optics, 198 empty bands): 51 s on 16 vCPUs (AMD EPYC).", "Together these used 58 vCPU-minutes."]}}